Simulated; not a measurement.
{"step": "Ir(acac)(CO)2* → Ir(CH3C(O)CC(CH3)O)(CO)2* + H*", "covered_by": "Al*, 18 in the cell, or 11.2 a nm²", "abbreviations": {"acac": "acetylacetonate, C5H7O2"}, "face": "Ir(111)", "about": "Part of a network of reactions for the thermal atomic layer deposition of Ir on itself. The slab was cut from the crystal at rev-vdW-DF2's lattice (a = 3.859 Å), and is 11.1 Å thick, with its lowest 67% of atoms held. In rev-vdW-DF2's tests of this slab with Cl, CO and an adatom, a finer k-mesh than the energies' moved an energy of adsorption by up to 0.02 eV (1.0%), a wider cell (where the site was the same) by 0.05 eV (2.3%), and more held layers by 0.06 eV (2.9%), where the percentages are of those energies' mean size.", "method": "Plane-wave PAW DFT in our DFT code. rev-vdW-DF2 made the structures and vibrations, from starts that learned potentials proposed, and r²SCAN+rVV10, optB88-vdW and RPBE are single points on those structures. optB88-vdW is close kin to rev-vdW-DF2, so their agreement shows little. RPBE has no dispersion, so it binds large fragments too weakly, to the slab and to each other. A star marks what is adsorbed. Energies are electronic, with no zero-point energy unless they say so. PET-MAD ran with D3 dispersion. The slab is Ir150, with its lowest 100 atoms held, in a cell of 1.61 nm² by 32.5 Å, with a dipole correction. Its k-mesh is 2×2 shifted for structures and 3×3 shifted for energies, which are extrapolated from a Gaussian smearing of 0.2 eV. Each energy had a search for lower electronic states. rev-vdW-DF2's also tested for a magnet, and the other methods have spin only where it found one. In a bond or a structure the slab's atoms are marked (s) and the layer's (l), and z is from the slab's highest atom under the layer alone. Atoms count as bonded within 1.22 times the sum of their covalent radii plus 0.1 Å, and hollows of different stacking aren't told apart. Wavenumbers are with the slab held still, so by the reduced mass the stretch of a bond to one of its atoms is too low, by up to about half where that atom is much the lighter. The layer is held still too, so the stretch of a heavy atom's bond to one of its light atoms can be several times too low. The layer serves as the surface. Its atoms stay near their places in the lowest arrangement found in which all touch the slab, and none of the slab's moves by over about 1.8 Å. Each energy is taken against that layer alone. Whatever the equation names is added to the whole layer. Whether such a layer would form, or last at a process's temperature, isn't tested here. Each reactant and product is at its lowest found, in a cell of its own with the whole layer.", "the_layer_alone_in_rev-vdW-DF2": {"copies_by_their_bonds": {"Al to 3 Ir": 18}, "contacts_of_bonding_length_between_copies": {"Al–Al": 33}}, "search": "The learned potential PET-MAD began 18 scans and 40 guesses with the bonds half made, and refined the lowest. Another search began from a low pose of Ir(acac)(CO)2* that DFT had relaxed, and DFT also tried pulling that apart. DFT tried only the lowest few paths, and a lower one may exist. Moves between sites are taken to be faster than the step.", "known_errors": ["Against 15 barriers of small molecules on Ru, Rh, Ir and NiAl, derived from measurements (three are those of functionals that match molecular beams, one of them RPBE), the mean absolute error was 0.41 eV (46% of the mean size) in rev-vdW-DF2, 0.50 (55%) in r²SCAN+rVV10, 0.35 (39%) in optB88-vdW and 0.16 (18%) in RPBE. On average rev-vdW-DF2 put the 7 from the gas 0.56 eV (77%) too low, the 5 splittings on the surface 0.29 eV (31%) too low and the 3 recombinations 0.28 eV (22%) too high. In rev-vdW-DF2, 29 differences between them of over 0.2 eV (0.87 on average) were 58% off, and 86% had the right sign. So rev-vdW-DF2 missed our pass mark (0.2 eV and 25%, with differences under 50% off and 85% right in sign). RPBE met it. Trends between faces are barely tested. No measured case had a halogen, a precursor or a large ligand, or was on Mo or a silicide.", "In all 26 whole reactions that were checked against tabulated enthalpies (of metal halides, carbonyls and RuO₄), all four methods put the way from the gaseous precursor to the film too far uphill, by a mean 1.6 to 1.9 eV a molecule (47% to 57% of the mean size). Their spread doesn't show this error, and how it's shared among the steps is unknown.", "That check is of clean faces. Among spectators only two values were checked, water's binding among O on Ru and CO's barrier to burning among O on Rh (with 0.44 of a layer, against the measured 0.5), and the mean absolute error was 0.18 eV (20% of the mean size) in rev-vdW-DF2, 0.33 (37%) in r²SCAN+rVV10, 0.18 (21%) in optB88-vdW and 0.27 (30%) in RPBE. These are too few for a pass.", "A lower arrangement may exist. A fragment that is no step's reactant has seldom had such a start.", "Of 161 random states and tops on covered faces, a search twice as long from another seed found one lower by over 0.1 eV for 29 (18%), by 1.12 eV at most, and only a higher one for 25. It found one for 1 of the 2 that had none.", "In 14 random cases with no spin in the narrower cells, VASP's r²SCAN+rVV10 gave the saddles' heights over their two ends within 0.008 eV of this program's on average (1.0% of their mean size), and 0.04 eV at worst."], "outcome": "The top is a saddle that was converged on DFT's forces, with a negative curvature along its mode. DFT relaxations from its two sides gave the structures before and after it. Those could stop at 0.05 eV/Å, so either may be a shelf and no true minimum.", "top_above_the_reactants_eV": {"covered": {"rev-vdW-DF2": 1.25, "r²SCAN+rVV10": 1.33, "optB88-vdW": 1.32, "RPBE": 1.74, "range": "0.49 eV, 35% of their mean size (0.08 eV without RPBE)"}, "clean": {"rev-vdW-DF2": 1.02, "r²SCAN+rVV10": 0.99, "optB88-vdW": 1.22, "RPBE": 1.53}}, "top_above_the_free_molecule_eV": {"covered": {"rev-vdW-DF2": -2.64, "r²SCAN+rVV10": -3.1, "optB88-vdW": -2.79, "RPBE": -0.16, "range": "2.94 eV, 135% of their mean size (0.46 eV without RPBE)", "signs": "agree"}, "clean": {"rev-vdW-DF2": -1.97, "r²SCAN+rVV10": -2.58, "optB88-vdW": -1.78, "RPBE": 0.57}}, "rise_of_the_top_from_the_clean_face_eV": {"rev-vdW-DF2": -0.67, "r²SCAN+rVV10": -0.53, "optB88-vdW": -1.01, "RPBE": -0.73, "range": "0.48 eV, 65% of their mean size (0.48 eV without RPBE)", "signs": "agree"}, "rates": {"about": "By transition-state theory, at kT/h over the highest in free energy of the top and the two sides, with no tunnelling, diffusion or count of equivalent paths. Where two fragments meet, a constant is per site, and is to be multiplied by both coverages. The adsorbate's atoms vibrate harmonically on a rigid slab, with imaginary modes and those under 50 cm⁻¹ raised to that, which understates the entropy of what is loosely bound. They leave out the layer's own vibrations and the entropy of its arrangements. The products apart have no energy here, so no rise to them is counted.", "°C": [200, 300, 400], "forward": {"rev-vdW-DF2_zero_point_change_to_the_top_eV": -0.19, "rev-vdW-DF2_prefactor_over_the_top_at_300_°C_per_s": "1.1e+12", "log10_rate_constant_per_s": {"rev-vdW-DF2": [0.7, 2.8, 4.2], "r²SCAN+rVV10": [-0.1, 2.0, 3.6], "optB88-vdW": [0.0, 2.1, 3.7], "RPBE": [-4.5, -1.6, 0.5], "range": [5.2, 4.4, 3.7], "range_without_RPBE": [0.8, 0.8, 0.6]}}, "from_the_gas": {"about": "Of an ideal gas that is trapped at every collision, and then either leaves or takes this step, on 15 sites a nm².", "collisions_per_site_and_s_at_10_Pa": [4300.0, 3900.0, 3600.0], "log10_chance_per_collision": {"rev-vdW-DF2": [0.0, 0.0, 0.0], "r²SCAN+rVV10": [0.0, 0.0, 0.0], "optB88-vdW": [0.0, 0.0, 0.0], "RPBE": [-3.5, -4.1, -4.5], "range": [3.5, 4.1, 4.5], "range_without_RPBE": [0.0, 0.0, 0.0]}}}, "in_rev-vdW-DF2": {"apart": {"Ir(acac)(CO)2*": "Ir to 3 Al; O to 2 Al; C to 1 Al; O to 1 Al (×2)"}, "along_the_path": {"before": {"eV_against_the_top_on_the_structures_mesh": -0.61, "parting_C8–H9_Å": 1.13, "bonded": "Ir to 2 Al; C to 2 Al; O to 2 Al; C to 1 Al (×3); O to 1 Al (×2)"}, "top": {"eV_against_the_top_on_the_structures_mesh": 0.0, "parting_C8–H9_Å": 1.77, "bonded": "Ir to 2 Al; C to 2 Al; O to 2 Al; C to 1 Al (×3); O to 1 Al (×2)"}, "after": {"eV_against_the_top_on_the_structures_mesh": -0.12, "parting_C8–H9_Å": 2.36, "bonded": "Ir to 2 Al; C to 2 Al; O to 2 Al; C to 1 Al (×3); O to 1 Al (×2)"}}, "at_the_top": {"bonds_to_the_slab_Å": {"Ir1–Al(l)": [2.48, 2.66], "C6–Al(l)": [2.16, 2.5], "O7–Al(l)": [1.84, 1.99], "C8–Al(l)": [2.19], "C10–Al(l)": [2.07], "O15–Al(l)": [1.82], "C16–Al(l)": [2.14], "O17–Al(l)": [1.88]}, "own_bonds_Å": {"C2–C6": 1.51, "C6–O7": 1.49, "Ir1–C8": 2.19, "C6–C8": 1.5, "Ir1–H9": 1.71, "C8–C10": 1.46, "C10–C11": 1.52, "C10–O15": 1.47, "Ir1–C16": 1.95, "C16–O17": 1.31, "Ir1–C18": 1.87, "C18–O19": 1.16}, "bader_charge_e": -4.89, "bader_charges_e": {"Ir1": -0.13, "C2": 0.04, "C6": -0.13, "O7": -1.4, "C8": -0.54, "C10": -0.08, "C11": 0.03, "O15": -1.26, "C16": 0.07, "O17": -1.31, "C18": 0.95, "O19": -1.11}, "work_function_eV": {"the_layer_alone": 4.57, "with_it": 4.46}, "wavenumbers_cm-1": "706i 54 69 78 93 120 130 137 163 179 183 206 230 253 266 272 278 305 365 373 381 429 464 481 490 506 515 528 580 593 673 687 747 782 859 989 996 1010 1029 1050 1128 1176 1235 1342 1348 1411 1422 1427 1431 1729 2003 2907 2915 2987 2990 3015 3020", "structure_Å": "Ir1 0.00 0.00 4.00; C2 1.18 -3.83 5.09; H3 0.86 -4.88 4.96; H4 0.50 -3.34 5.81; H5 2.20 -3.83 5.50; C6 1.14 -3.10 3.76; O7 -0.24 -3.10 3.20; C8 1.44 -1.63 3.76; H9 0.68 -0.98 5.22; C10 2.75 -0.98 3.74; C11 3.73 -1.27 4.86; H12 4.70 -0.77 4.67; H13 3.92 -2.35 4.96; H14 3.32 -0.88 5.81; O15 2.56 0.46 3.60; C16 -1.81 -0.38 3.37; O17 -2.83 0.41 3.55; C18 -0.59 1.51 4.94; O19 -0.89 2.45 5.54; Al(l) 0.05 1.34 1.91; Al(l) 0.25 -1.65 1.93; Al(l) 1.91 -4.14 2.03; Al(l) -1.12 -4.20 2.02; Al(l) 3.35 -1.62 1.86; Al(l) 2.97 1.26 2.01; Al(l) -2.54 -1.78 1.93; Al(l) -3.79 0.75 1.97"}}, "notes": ["Ir(acac)(CO)2* is bound differently on the clean face (Ir to 3 Ir; C to 1 Ir (×2)), so the two faces' values are of unlike states.", "The two faces' tops are bound in unlike ways, so their difference includes a change of path."], "doubts": ["Some of these results are doubtful; see the notes after them."], "notes_on_the_results": {"doubts": ["Ir(acac)(CO)2* moves an atom of the slab or the layer by 1.37 Å, so it doesn't simply lie on the face as that was cut.", "On PET-MAD 40 of 112 starts of Ir(acac)(CO)2* broke up, so it may split as it lands. Its state is only the lowest that stayed whole.", "The top moves an atom of the slab or the layer by 1.11 Å, so it doesn't simply lie on the face as that was cut."]}, "run_times": ["a search for a fragment's layers with the learned potential PET-MAD (181 atoms): 2,520 s on 16 vCPUs (AMD EPYC).", "anneals by molecular dynamics, and relaxations with a learned potential, and not DFT (168 atoms): 87 s on one shared H100.", "relaxations with a learned potential, and not DFT (168 atoms): 2 s on one shared H100.", "rev-vdW-DF2 relaxation of a slab in our DFT code, 5 runs (168 atoms): 169 to 457 s each on 16 vCPUs (AMD EPYC, Intel Xeon).", "a run of our DFT code that needed more memory, 3 runs (168 to 187 atoms): 239 to 350 s each on 16 vCPUs (AMD EPYC, Intel Xeon).", "rev-vdW-DF2 single point on a slab in our DFT code, with a search for lower electronic states, 2 runs (168 atoms): 1,373 to 1,501 s each on 32 vCPUs (AMD EPYC, Intel Xeon).", "a search for a fragment's poses with the learned potential PET-MAD (187 atoms): 4,232 s on 16 vCPUs (AMD EPYC).", "a search for a step's saddles with the learned potential PET-MAD, 2 runs (187 atoms): 6,382 to 8,674 s each on 16 vCPUs (AMD EPYC).", "rev-vdW-DF2 search for a saddle and its ends in our DFT code, with the learned potential PET-MAD choosing the steps, 4 runs (187 atoms): 2,121 to 29,786 s each on 16 vCPUs (AMD EPYC, Intel Xeon).", "r²SCAN+rVV10 single point on a slab in our DFT code, with a search for lower electronic states, 2 runs (168 to 187 atoms): 1,260 to 1,782 s each on 16 vCPUs (AMD EPYC, Intel Xeon).", "optB88-vdW single point on a slab in our DFT code, with a search for lower electronic states, 2 runs (168 to 187 atoms): 392 to 572 s each on 16 vCPUs (Intel Xeon).", "RPBE single point on a slab in our DFT code, with a search for lower electronic states, 2 runs (168 to 187 atoms): 230 to 301 s each on 16 vCPUs (AMD EPYC, Intel Xeon).", "rev-vdW-DF2 single point on a slab in our DFT code, with a search for lower electronic states (168 atoms): 144 s on 16 vCPUs (AMD EPYC).", "a run of our DFT code that needed more memory (187 atoms): 438 s on 32 vCPUs (AMD EPYC).", "rev-vdW-DF2 single point on a slab in our DFT code, with a search for lower electronic states (187 atoms): 1,177 s on 60 vCPUs (AMD EPYC).", "rev-vdW-DF2 force constants of an adsorbate by finite differences in our DFT code, 4 runs (187 atoms): 1,697 to 3,877 s each on 16 vCPUs (Intel Xeon)."]}